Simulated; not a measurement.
{"material": "amorphous Si₄₁H₃₂C₂₇ at 2.045 g/cm³", "nominal_atomic_percent": {"C": 27.0, "H": 32.0, "Si": 41.0}, "how_its_cells_were_made": "Learned potentials (NEPs) cooled 6 melts of about 129 atoms (starting temperature 3100 to 3500 K) at 6.7 to 29 K/ps, at the stated density. Of several coolings of each, the amorphous one of lowest energy was annealed by the learned potential PET-MAD. The amorphous ones were 1 from NEP89 and 5 from the NEP fitted to PBEsol. VASP, in r²SCAN+rVV10 without spin, then relaxed each glass's atoms at 0 K. Springs hindered gas molecules from forming while it was hot. The density is an input. So fast a quench leaves far more dangling bonds than a real film has, and the composition may really crystallise or unmix.", "caution": "Some of these results are doubtful; see the notes after them.", "remarks": ["Some of these results are doubtful; see the notes after them."], "cell": "Number 6 of 6. One cell's values scatter about the glass's.", "atoms_in_the_cell": {"C": 35, "H": 42, "Si": 53}, "structure": {"method": "A learned potential's quench, last relaxed in r²SCAN+rVV10 by our DFT code.", "cubic_cell_side_angstrom": 11.658, "positions_angstrom": {"C": [[11.05, 0.19, 7.1], [4.21, 3.98, 2.57], [1.72, 11.23, 8.88], [0.85, 5.92, 3.35], [11.41, 6.61, 0.57], [10.27, 4.2, 2.13], [10.93, 3.83, 10.57], [9.01, 4.95, 7.88], [11.32, 1.67, 1.25], [8.71, 2.47, 0.35], [10.73, 6.19, 6.07], [10.74, 0.81, 10.05], [3.78, 9.12, 11.27], [7.77, 6.91, 5.89], [4.92, 7.8, 5.99], [11.63, 5.93, 8.99], [11.62, 8.59, 4.4], [2.77, 6.03, 0.56], [0.46, 8.78, 7.37], [5.62, 5.13, 4.57], [8.89, 5.51, 11.13], [1.99, 6.92, 6.16], [3.46, 8.89, 8.03], [4.46, 10.1, 2.54], [1.06, 10.95, 0.17], [7.34, 4.87, 2.02], [8.67, 4.29, 4.86], [3.62, 7.05, 3.39], [6.54, 7.75, 3.25], [1.55, 2.74, 8.45], [9.5, 6.8, 3.26], [2.35, 1.06, 6.24], [1.68, 8.62, 1.87], [1.54, 8.25, 10.3], [2.69, 9.71, 4.97]], "H": [[10.1, 9.92, 8.79], [10.85, 3.29, 6.43], [6.47, 2.71, 3.56], [6.42, 1.35, 1.26], [7.94, 11.44, 0.22], [8.44, 3.22, 4.73], [8.6, 0.18, 8.37], [1.15, 0.11, 3.95], [11.58, 10.71, 2.59], [8.91, 1.15, 5.66], [11.6, 3.61, 4.44], [10.47, 8.08, 10.13], [7.19, 2.83, 8.41], [7.21, 10.4, 2.58], [9.11, 1.8, 3.09], [5.43, 0.63, 3.9], [3.93, 5.95, 7.9], [10.2, 11.13, 4.52], [9.31, 7.78, 8.03], [6.5, 7.32, 8.25], [8.58, 9.13, 4.48], [1.58, 3.97, 6.09], [4.01, 6.65, 9.92], [5.24, 1.17, 6.23], [9.96, 10.99, 1.01], [4.03, 2.02, 0.51], [9.58, 2.3, 8.1], [5.86, 9.54, 9.49], [6.3, 9.26, 0.68], [6.67, 1.32, 10.52], [7.89, 8.14, 10.66], [6.22, 10.0, 4.69], [6.44, 5.08, 9.05], [5.2, 11.3, 0.17], [1.67, 1.71, 10.89], [7.06, 9.31, 7.03], [4.98, 10.61, 6.36], [6.57, 4.43, 6.83], [9.62, 9.62, 6.47], [11.06, 1.7, 4.75], [6.51, 3.95, 11.23], [1.42, 3.73, 0.62]], "Si": [[0.01, 7.25, 10.41], [6.02, 4.04, 3.06], [10.7, 9.98, 7.43], [3.14, 7.38, 10.88], [2.72, 2.31, 9.93], [0.22, 4.21, 3.11], [4.97, 9.94, 0.74], [10.5, 5.01, 0.39], [1.22, 2.56, 1.79], [1.1, 0.82, 7.61], [7.81, 4.16, 0.29], [11.07, 6.89, 4.31], [8.19, 7.18, 0.09], [3.1, 8.88, 3.16], [4.05, 1.32, 7.12], [8.93, 5.05, 3.07], [1.27, 8.68, 5.64], [4.16, 0.27, 3.2], [1.73, 9.28, 8.65], [7.17, 5.21, 5.46], [8.17, 7.74, 4.18], [0.66, 0.04, 10.29], [7.41, 1.16, 0.15], [1.28, 6.73, 1.64], [2.39, 4.44, 11.18], [4.38, 9.68, 9.52], [4.09, 5.85, 1.91], [10.3, 0.63, 5.44], [6.15, 9.6, 3.25], [5.2, 6.97, 4.34], [3.56, 7.18, 7.15], [4.05, 9.46, 6.25], [0.76, 4.22, 9.48], [2.5, 2.95, 6.7], [3.86, 4.14, 4.56], [0.06, 9.07, 2.7], [9.2, 6.69, 7.03], [6.5, 6.6, 1.69], [2.41, 11.6, 4.74], [9.91, 0.89, 8.44], [7.34, 4.29, 8.19], [9.93, 5.06, 9.51], [3.56, 0.2, 9.14], [9.75, 2.44, 1.91], [10.42, 2.16, 11.14], [10.06, 7.66, 1.58], [0.39, 6.81, 7.26], [6.54, 7.92, 6.88], [11.35, 11.49, 1.15], [1.94, 9.41, 0.14], [2.39, 6.04, 4.48], [3.6, 2.27, 1.92], [9.99, 4.47, 6.25]]}}, "density": {"method": "It's an input.", "g_per_cm3": 2.05}, "pressure": {"method": "The static pressure at that density, in r²SCAN+rVV10 by our DFT code.", "known_error": "It was within 1.5 GPa of VASP's in 19 films. It depends on the quench, and isn't a prediction of a deposited film's stress.", "gpa": -2.6}, "thermal_conductivity": {"method": "Calculated by the harmonic theory of Allen and Feldman, in r²SCAN+rVV10 without spin, by our plane-wave PAW DFT code. That relaxed the cell's atoms again at its volume, to 0.003 eV/Å, and found its force constants by perturbation theory, at 500 eV and the k-point (¼, ¼, ¼). They were interpolated to 4×4×4 wavevectors, with the long-ranged forces of the Born charges. A mode's diffusivity sums its couplings to the others by the heat flux, and we gave that sum's delta function a Gaussian's standard deviation of 1.6 meV, which is four spacings of the lower half of the modes. The modes have Bose–Einstein statistics, and the structure is frozen at every temperature. Anharmonicity, the long free paths of sound waves, any electrons' heat and a film's interfaces are left out.", "known_error": "It failed its check, and can read far too low. For 17 films of silicon nitride, silicon and carbon at room temperature, it gave a median 0.7 of the measured value, and 0.4 to 1.0 for eight in ten. It told them apart no better than one constant does. Hydrogenated silicon came out at a third of the measured value, and a bulk diamond-like carbon at under a tenth. Three carbon films read 0.8 to 1.5 at room temperature, and 0.4 to 0.9 at 100 K.", "cautions": ["Some of these results are doubtful; see the notes after them."], "at_300_k_w_per_m_k": 0.653, "along_x_y_and_z_at_300_k_w_per_m_k": [0.622, 0.58, 0.756], "by_temperature_w_per_m_k": {"100 K": 0.293, "150 K": 0.429, "200 K": 0.527, "250 K": 0.599, "300 K": 0.653, "400 K": 0.724, "500 K": 0.767, "600 K": 0.793}, "notes_on_the_results": {"cautions": ["In this cell, halving or doubling the Gaussian changes the value at 100 K by 12%."]}}, "dielectric_response": {"method": "Perturbation theory in r²SCAN+rVV10 by our DFT code, on a shifted 2×2×2 mesh, with the ions' part from the harmonic modes at Γ. One soft mode can dominate that part in a cell.", "known_error": "These weren't checked against measurements, and defect levels in a quenched cell's gap can inflate them. In 16 cells the electronic constant was a median 7% above that of a method in VASP, and the static one 11%.", "electronic_dielectric_constant": 5.8, "static_dielectric_constant": 8.64, "mean_born_charges_e": {"C": -2.44, "H": -0.52, "Si": 2.02}}, "notes_on_the_results": {"caution": ["Some or all of this glass's cells have partly unmixed, into domains about as wide as a cell. So the values can depend on the cell's size, and needn't be a uniform glass's."], "remarks": ["The cells together hold free molecules, which a real film might lose: 2 CH4."]}, "run_times": ["r²SCAN+rVV10 relaxation, perturbation theory with a field and Allen–Feldman sums in our DFT code (130 atoms): 1,714 s on 16 vCPUs (AMD EPYC)."]}